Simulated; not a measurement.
{"formula": "Li4NiRuO6", "space_group": "C2", "property": "orbital make-up of the electronic states", "method": {"name": "r²SCAN+U (U = 2.4 eV on Ni), with Löwdin's projections of the states", "program": "our DFT code", "known_error": "In our tests on eleven compounds of Cr to Ni, VASP's U, which acts on other orbitals than our DFT code's, gave the d states 1 to 9 points more of the valence edge, in one made the lowest empty state another band's, and moved the d states' centre up by up to 0.4 eV and the anion's p down by up to 0.6 in the five where those were compared, while another choice of orbitals often changes a share by 10 to 60% of itself."}, "notes": ["Our DFT code projects the states on free atoms' orbitals, made orthogonal by Löwdin's method, and our own script averages over energy, so counts and shares are approximate.", "A shell's centre is the mean energy of the middle 80% of its filled states, over all its element's atoms, and its marks are the means around their 10% and 90% points. Its count includes its share of the bonds, so a formally empty shell has one too.", "What a shell has below the lowest energy that is counted, as in the 2s bands of N, O and F, is left out, so its count can be short.", "Energies are from the valence-band top, and states are counted down to −12 eV. A shell may have gaps between its marks, so its centre is a mean and needn't be a level. Weight in a distant band can pull a mark far out, and the centre too.", "The U lowers the filled states of the shell that it acts on and raises the empty ones, so these figures depend on its size.", "The shares of the highest filled and the lowest empty state are means over any states that are degenerate with them. Those within 0.3 eV can differ, since a flatter band nearby can outweigh that state.", "The rest of the states lies in shells that aren't named, such as most elements' outer s, or in no orbital, as between the atoms. Most metals' empty p shells aren't projected on, so their neighbours' counts and shares take in part of that weight.", "The remaining notes are on the crystal's structure and ground state.", "r²SCAN+U can choose the wrong magnetic order, or give one to a crystal that really has none."], "caution": "The crystal's structure or ground state is in some doubt; see the notes after the results.", "values": {"filled_shells": {"Ni 3d": {"electrons_per_atom": 8.1, "centre_eV": -3.39, "lower_mark_eV": -5.6, "upper_mark_eV": -1.2}, "Ru 4d": {"electrons_per_atom": 5.6, "centre_eV": -4.27, "lower_mark_eV": -6.3, "upper_mark_eV": -0.3}, "O 2p": {"electrons_per_atom": 5.1, "centre_eV": -2.98, "lower_mark_eV": -5.7, "upper_mark_eV": -0.9}}, "shares_within_0.3_eV_of_the_valence_band_top_percent": {"O 2p": 61, "Ru 4d": 28, "Ni 3d": 8, "the rest": 3}, "shares_within_0.3_eV_of_the_conduction_band_bottom_percent": {"O 2p": 56, "Ni 3d": 33, "Ru 4d": 6, "the rest": 4}, "shares_of_the_highest_filled_state_percent": {"O 2p": 65, "Ru 4d": 22, "Ni 3d": 10, "the rest": 3}, "shares_of_the_lowest_empty_state_percent": {"O 2p": 55, "Ni 3d": 35, "Ru 4d": 5, "the rest": 5}}, "structure": {"cell": {"a": 5.074, "b": 8.605, "c": 5.082, "beta": 110.71}, "sites": [["Li", "2a", 0, 0, 0], ["Li", "2a", 0, 0.3244, 0], ["Li", "2a", 0, 0.6466, 0], ["Li", "2b", 0, 0.1599, 0.5], ["Ni", "2b", 0, 0.4947, 0.5], ["Ru", "2b", 0, 0.8309, 0.5], ["O", "4c", 0.2219, 0.6589, 0.7314], ["O", "4c", 0.2495, 0.8374, 0.2816], ["O", "4c", 0.2419, 0.9841, 0.7426]], "relaxed_in": "r²SCAN+U (U = 2.4 eV on Ni)", "starting_structure": "a calculated one from the Open Quantum Materials Database"}, "ground_state": {"method": "r²SCAN+U", "program": "our DFT code", "energy_above_hull_meV_per_atom": 1, "magnetic_order": "antiferromagnetic"}, "notes_on_the_results": {"notes": ["The remaining notes are on the crystal's structure and ground state.", "The electrons with a U may settle in several states, and this is the lowest that a search found in this cell.", "The crystal has moments on Ru, which has no U, and in our tests on such compounds the gap in r²SCAN+U was typically a third of HSE06's.", "The ground state leaves out spin–orbit coupling, which is strong on Ru, and can change or remove the moments, and with them the order and any gap."]}, "run_times": {"this_property": ["Our DFT code, r²SCAN+U single point with density of states (24 atoms, 150 k-points, 891-point k-mesh for the density of states, spin-polarised): 3.6 min on 16 vCPUs (Intel Xeon)."]}}